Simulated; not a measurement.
{"formula": "MoCoP", "space_group": "P-62m", "property": "magnetic ordering temperature, exchange couplings and magnons", "method": {"name": "r²SCAN linear response, with a classical Monte Carlo", "program": "The DFT code and UppASD 6.0.2"}, "notes": ["The spins are turned slightly, with all the electrons free to relax, and the energy is mapped on E = −Σ J e·e over pairs of unit vectors, so a positive J favours parallel spins.", "The response is on a k-mesh of 1,053 points, with 102 empty bands and a smearing of 0.1 eV.", "The Curie–Weiss temperature is much rougher than an ordering temperature, and can have the wrong sign where couplings compete.", "A coupling's neighbours are the number of such pairs that an atom of its first site has, on average.", "The remaining notes are on the crystal's structure and ground state.", "r²SCAN puts the magnetic metals Cr, Fe and Co too low in energy beside many of their compounds, so one that has been made can seem unstable, most of all where that element is among its competing phases."], "caution": "Some of these results are doubtful; see the notes after them.", "values": {"curie_temperature_K": 15, "mean_field_temperature_K": 29, "curie_weiss_temperature_K": 29, "model_keeps_the_order": true, "magnon_bandwidth_meV": 121, "mean_spins_with_what_they_induce_μB": {"Co": 0.2}, "chief_couplings": [{"pair": "Co–Co", "distance_Å": 2.56, "neighbours": 2, "J_meV": 2.65}, {"pair": "Co–Co", "distance_Å": 3.75, "neighbours": 2, "J_meV": 0.5}, {"pair": "Co–Co", "distance_Å": 3.77, "neighbours": 4, "J_meV": -0.1}, {"pair": "Co–Co", "distance_Å": 5.32, "neighbours": 8, "J_meV": -0.07}, {"pair": "Co–Co", "distance_Å": 5.76, "neighbours": 2, "J_meV": 0.22}, {"pair": "Co–Co", "distance_Å": 5.76, "neighbours": 4, "J_meV": -0.14}, {"pair": "Co–Co", "distance_Å": 7.33, "neighbours": 8, "J_meV": 0.1}]}, "structure": {"cell": {"a": 5.759, "c": 3.749}, "sites": [["Mo", "3f", 0.4092, 0, 0], ["Co", "3g", 0.7438, 0, 0.5], ["P", "1a", 0, 0, 0], ["P", "2d", "1/3", "2/3", 0.5]], "relaxed_in": "r²SCAN", "starting_structure": "a calculated one from the Alexandria database"}, "ground_state": {"method": "r²SCAN", "program": "dft", "energy_above_hull_meV_per_atom": 7, "magnetic_order": "ferromagnetic", "kind_of_order_is_decided_in_this_method": false}, "notes_on_the_results": {"notes": ["No d or f shell in it has a moment of over 0.25 μB, so the model takes the atoms with the largest moments for its spins. Such moments needn't act as rigid spins, so its temperatures may be far off.", "In this calculation it is a metal.", "All of one atom's couplings add up to: Co +7.39 meV. The model fades them out between 7 and 14 Å, and each sum is of the faded ones, though the chief couplings are given whole.", "In the model this order is stable against every small turn, so no spiral, canting or other order lies lower.", "Moments this small change their size as they turn, which the model leaves out, so the temperatures may be wrong by a factor of two or more.", "The magnons are from linear spin-wave theory without anisotropy, and the stiffness D of ħω = Dq² is 228 meV Å², the geometric mean of three principal values that run from 200 to 290. That is an exchange stiffness A of 0.51 pJ/m. But the long waves depend too much on distant couplings for that to be given as a value. The higher magnons would be broadened by the electrons' spin flips. The model holds these small moments at a fixed size, so its magnons may be far off.", "The remaining notes are on the crystal's structure and ground state.", "The crystal lies 7 meV per atom above another structure of this formula, one from the Materials Project in space group Pnma.", "The magnetic order is undecided, since the lowest states are too close to rank with confidence. DFT often gives a metal weak moments that the real one lacks, so this one's may not be real."]}, "run_times": {"this_property": ["r²SCAN single point (9 atoms, 175 k-points, spin-polarised, light settings): 12 s on 4 vCPUs (Intel Xeon).", "r²SCAN single point with exchange couplings (9 atoms, 1,053 k-points, spin-polarised): 59 min on 16 vCPUs (Intel Xeon).", "UppASD, classical Heisenberg Monte Carlo temperature scan with the model's ground state and spin waves (3 spins and 489 couplings per cell, supercells of some thousands of spins): 26 s on 16 vCPUs (AMD EPYC).", "Together these used 16 vCPU-hours."]}}